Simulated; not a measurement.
{"formula": "La8Ga2Al", "space_group": "Immm", "property": "electric field gradients and quadrupole couplings", "method": {"name": "r²SCAN", "program": "dft", "known_error": "In our tests on 74 crystals, 83 quadrupole couplings of various elements lay typically 10% from the measured ones, and within 25% four times in five, though small ones can be far off."}, "notes": ["The gradients are for atoms at rest. Vzz is the tensor's principal value of largest size. A coupling is the size of eQVzz/h, for the isotope's tabulated quadrupole moment Q (Stone, IAEA, INDC(NDS)-0833, 2021). A site's number counts its element's sites in the structure's order.", "At La1, La2, La3 and Ga, a coarser mesh of k-points may change the gradient by up to a quarter, or by 0.04 × 10²¹ V/m² where it is small."], "caution": "Some of these results are doubtful; see the notes after them.", "values": {"sites": {"La1": {"Vzz_1e21_V_per_m2": -5.9, "asymmetry": 0.06, "isotope": "139La", "quadrupole_coupling_size_MHz": 29.4, "highest_NQR_line_MHz": 6.3}, "La2": {"Vzz_1e21_V_per_m2": 19.7, "asymmetry": 0.43, "isotope": "139La", "quadrupole_coupling_size_MHz": 98.2, "highest_NQR_line_MHz": 20.6}, "La3": {"Vzz_1e21_V_per_m2": -5.7, "asymmetry": 0.81, "isotope": "139La", "quadrupole_coupling_size_MHz": 28.4, "highest_NQR_line_MHz": 5.66}, "Ga": {"Vzz_1e21_V_per_m2": 3.47, "asymmetry": 0.08, "isotope": "69Ga", "quadrupole_coupling_size_MHz": 14.3, "highest_NQR_line_MHz": 7.18}, "Al": {"Vzz_1e21_V_per_m2": -1.51, "asymmetry": 0.26, "Vzz_axis": "along c", "isotope": "27Al", "quadrupole_coupling_size_MHz": 5.35, "highest_NQR_line_MHz": 1.59}}}, "structure": {"cell": {"a": 5.029, "b": 8.823, "c": 15.233}, "sites": [["La", "4g", 0, 0.3325, 0], ["La", "4i", 0, 0, 0.1439], ["La", "8l", 0, 0.2262, 0.3451], ["Ga", "4j", 0.5, 0, 0.3052], ["Al", "2b", 0, 0.5, 0.5]], "relaxed_in": "r²SCAN", "starting_structure": "a calculated one from the Alexandria database"}, "ground_state": {"method": "r²SCAN", "program": "dft", "energy_above_hull_meV_per_atom": 76, "magnetic_order": "none"}, "notes_on_the_results": {"notes": ["By Löwdin's projections, Al's p orbital along the axis of Vzz holds 0.79 electrons, and the two across it 0.74 each on average. These counts move charge from anions to cations, so they compare only between sites with like neighbours, and to about 0.03 electron. In our tests an imbalance of under 0.2 electron followed the gradient poorly.", "Where the asymmetry is near 1, Vzz's sign and axis say little."]}, "run_times": {"this_property": ["r²SCAN single point with electric field gradients, 2 runs (11 atoms): 7 s (300 k-points) and 18 s (540 k-points) on 16 vCPUs (AMD EPYC).", "r²SCAN single point (11 atoms, 300 k-points): 13 s on 16 vCPUs (AMD EPYC).", "Together these used 10 vCPU-minutes."]}}